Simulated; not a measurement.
{"formula": "Tl2HgSiS4", "space_group": "I-42m", "property": "effective masses", "method": {"name": "r²SCAN+rVV10 without spin–orbit coupling or phonons, as the bare bands' conductivity masses, averaged over each edge's carriers at 300 K", "program": "The DFT code and BoltzTraP2 26.3.1", "known_error": "Without spin–orbit coupling, masses in compounds of Tl, Pb, Bi, Po or At can be far off, and in our tests on two lead chalcogenides were about four times the measured ones or more."}, "notes": ["A carrier's mass is the harmonic mean over directions.", "The distance to the next band is the least at one k-point, among the states within 0.1 eV of the edge.", "Spin–orbit coupling on its heavy atoms can change the masses markedly.", "Coordinates of k are in the reciprocal axes of the conventional cell.", "The remaining notes are on the crystal's structure and ground state.", "The gap in r²SCAN+rVV10 is typically 20 to 30% too narrow, by our tests.", "With spin–orbit coupling a gap in r²SCAN+rVV10 is usually too narrow, so it needn't be nearer the real one than the gap without."], "structure": {"cell": {"a": 7.706, "c": 6.526}, "sites": [["Tl", "4c", 0, 0.5, 0], ["Hg", "2a", 0, 0, 0], ["Si", "2b", 0, 0, 0.5], ["S", "8i", 0.1566, 0.1566, 0.2997]], "relaxed_in": "r²SCAN+rVV10", "starting_structure": "a calculated one, made by putting other elements into a structure from the Materials Project or the Crystallography Open Database and relaxing it with the learned potential PET-OMat"}, "values": {"electron_mass_mₑ": 0.47, "electron_masses_by_direction_mₑ": {"in the ab plane": 0.99, "along c": 0.23}, "electron_density_of_states_mass_mₑ": 0.6, "effective_density_of_conduction_states_at_300_K_per_cm3": 1.2e+19, "conduction_bottom_at": "zone-boundary point k = (1, 0, 0)", "distance_to_the_next_conduction_band_eV": 1.37, "hole_mass_mₑ": 0.96, "hole_masses_by_direction_mₑ": {"in the ab plane": 0.7, "along c": 4.0}, "hole_density_of_states_mass_mₑ": 1.8, "effective_density_of_valence_states_at_300_K_per_cm3": 5.8e+19, "valence_top_at": "near k = (0, 0, 0.83)", "distance_to_the_next_valence_band_eV": 0.42}, "ground_state": {"method": "r²SCAN+rVV10", "program": "dft", "energy_above_hull_meV_per_atom": 23, "magnetic_order": "none"}, "run_times": {"this_property": ["r²SCAN+rVV10 single point with band energies, 2 runs (8 atoms, 45 k-points): 4 s (bands at 1 k-point) and 8 s (bands at 36 k-points) on 4 vCPUs (Intel Xeon).", "r²SCAN+rVV10 single point with band energies, 5 runs (8 atoms, 45 k-points): from 6 s (bands at 130 k-points) to 20 s (bands at 251 k-points) on 16 vCPUs, summing to 57 s.", "BoltzTraP2, band interpolation and Boltzmann transport (8 atoms, 2 bands, 553 irreducible k-points): 14 s on 4 vCPUs (AMD EPYC).", "Together these used 17 vCPU-minutes."]}}